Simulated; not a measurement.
{"formula": "Cu2O(SeO4)", "space_group": "C2/c", "property": "electric field gradients and quadrupole couplings", "method": {"name": "r²SCAN+U (U = 3 eV on Cu)", "program": "dft", "known_error": "In our tests on 74 crystals, none a known magnet or with a U, 83 quadrupole couplings lay typically 10% from the measured ones, but small ones can be far off, and in four salts with nearly degenerate d orbitals Fe's Mössbauer splittings were mostly 1.6 to 3 times too large."}, "notes": ["The gradients are for atoms at rest. Vzz is the tensor's principal value of largest size. A coupling is the size of eQVzz/h, for the isotope's tabulated quadrupole moment Q (Stone, IAEA, INDC(NDS)-0833, 2021). A site's number counts its element's sites in the structure's order.", "The gradients are those of the magnetic state, whose order, uneven filling of the orbitals or slight distortion can give a site a gradient or an asymmetry that the structure's symmetry forbids. Where it makes a site's atoms differ, the largest is given. An NQR line leaves out the hyperfine field of that order, which would split it.", "The remaining notes are on the crystal's structure and ground state.", "In our tests on ten oxides and oxychlorides of divalent Cu, the gap in r²SCAN with a U missed measured ones by 0.4 eV on average, and was from 1.0 too narrow to 0.4 too wide.", "r²SCAN+U can choose the wrong magnetic order, or give one to a crystal that really has none."], "caution": "Some of these results are doubtful; see the notes after them.", "structure": {"cell": {"a": 7.892, "b": 8.032, "c": 6.898, "beta": 121.83}, "sites": [["Cu", "4a", 0, 0, 0], ["Cu", "4c", 0.25, 0.25, 0], ["Se", "4e", 0, 0.355, 0.25], ["O", "4e", 0, 0.8724, 0.25], ["O", "8f", 0.1021, 0.222, 0.1543], ["O", "8f", 0.1783, 0.4678, 0.4473]], "relaxed_in": "r²SCAN+U (U = 3 eV on Cu)", "starting_structure": "a calculated one from the Alexandria database"}, "values": {"sites": {"Cu1": {"Vzz_1e21_V_per_m2": -15.8, "asymmetry": 0.63, "Vzz_axis": "at 88° to its shortest bond (to O)", "isotope": "63Cu", "quadrupole_coupling_size_MHz": 84.2, "highest_NQR_line_MHz": 44.8}, "Cu2": {"Vzz_1e21_V_per_m2": -18.1, "asymmetry": 0.44, "Vzz_axis": "at 86° to its shortest bond (to O)", "isotope": "63Cu", "quadrupole_coupling_size_MHz": 96.5, "highest_NQR_line_MHz": 49.8}, "Se": {"Vzz_1e21_V_per_m2": -6.56, "asymmetry": 0.94}, "O1": {"Vzz_1e21_V_per_m2": 4.16, "asymmetry": 0.05, "isotope": "17O", "quadrupole_coupling_size_MHz": 2.58, "highest_NQR_line_MHz": 0.772}, "O2": {"Vzz_1e21_V_per_m2": 17.1, "asymmetry": 0.41, "isotope": "17O", "quadrupole_coupling_size_MHz": 10.6, "highest_NQR_line_MHz": 3.08}, "O3": {"Vzz_1e21_V_per_m2": 17.8, "asymmetry": 0.13, "isotope": "17O", "quadrupole_coupling_size_MHz": 11.0, "highest_NQR_line_MHz": 3.3}}}, "ground_state": {"method": "r²SCAN+U", "program": "dft", "energy_above_hull_meV_per_atom": 63, "magnetic_order": "antiferromagnetic"}, "notes_on_the_results": {"notes": ["By Löwdin's projections, Cu1's d orbitals hold 9.27 electrons, and dxy + dx²−y² − (dxz + dyz)/2 − dz² is −0.62, with z along the axis of Vzz; Cu2's d orbitals hold 9.27 electrons, and dxy + dx²−y² − (dxz + dyz)/2 − dz² is −0.64, with z along the axis of Vzz. These counts move charge from anions to cations, so they compare only between sites with like neighbours, and to about 0.03 electron. A positive imbalance makes Vzz more positive, but uneven p orbitals, which aren't counted, often outweigh it.", "Where the asymmetry is near 1, Vzz's sign and axis say little.", "The remaining notes are on the crystal's structure and ground state.", "Another structure of this formula, one built by analogy with a form of Cu₂SO₅, in space group C2/m, lies 52 meV per atom below the crystal.", "The electrons with a U may settle in several states, and this is the lowest that a search found in this cell."]}, "run_times": {"this_property": ["r²SCAN+U single point with electric field gradients (16 atoms, 240 k-points, spin-polarised): 53 s on 16 vCPUs (AMD EPYC).", "r²SCAN+U single point (16 atoms, 240 k-points, spin-polarised): 70 s on 16 vCPUs (AMD EPYC).", "Together these used 33 vCPU-minutes."]}}